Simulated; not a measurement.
{"series": "Grain boundaries in Ni (fcc): symmetric tilt about [001]", "what_changes": "the tilt angle, which is 0° on (100)", "about": "These values are gathered from the members' own records, and the series may have further members that aren't given here. A pair of members is compared in the methods that have both. The methods disagree on it if two put it in opposite orders, each by more than any stated margin, and it's otherwise too close to tell if one is within that margin. Signs are counted likewise. A percentage is null where the mean size is within the margin. Agreement between methods doesn't show that they're right.", "quantities": [{"quantity": "the boundary's energy, in J/m²", "methods_and_checks": ["DFT at 0 K in the DFT code, on the lowest form that a search with potentials found, but for any that was set aside. The parted faces keep the boundary's repeat, with no larger reconstruction, and may keep part of the boundary. This sort missed its lab check, of clean boundaries in metals. The median of three of our higher-energy boundaries stood for a polycrystal. The energies were measured hot, and ours are at 0 K. Works of separation are unchecked."], "members": [{"member": "22.6°, Σ13 (510)[001] symmetric tilt boundary"}, {"member": "28.1°, Σ17 (410)[001] symmetric tilt boundary"}, {"member": "36.9°, Σ5 (310)[001] symmetric tilt boundary"}, {"member": "53.1°, Σ5 (210)[001] symmetric tilt boundary"}, {"member": "67.4°, Σ13 (320)[001] symmetric tilt boundary"}, {"member": "73.7°, Σ25 (430)[001] symmetric tilt boundary"}]}, {"quantity": "the work of separation, in J/m²", "methods_and_checks": ["DFT at 0 K in the DFT code, on the lowest form that a search with potentials found, but for any that was set aside. The parted faces keep the boundary's repeat, with no larger reconstruction, and may keep part of the boundary. This sort missed its lab check, of clean boundaries in metals. The median of three of our higher-energy boundaries stood for a polycrystal. The energies were measured hot, and ours are at 0 K. Works of separation are unchecked."], "members": [{"member": "22.6°, Σ13 (510)[001] symmetric tilt boundary"}, {"member": "28.1°, Σ17 (410)[001] symmetric tilt boundary"}, {"member": "36.9°, Σ5 (310)[001] symmetric tilt boundary"}, {"member": "53.1°, Σ5 (210)[001] symmetric tilt boundary"}, {"member": "67.4°, Σ13 (320)[001] symmetric tilt boundary"}, {"member": "73.7°, Σ25 (430)[001] symmetric tilt boundary"}]}, {"quantity": "the excess volume, in Å³/Å²", "methods_and_checks": ["DFT at 0 K in the DFT code, on the lowest form that a search with potentials found, but for any that was set aside. The parted faces keep the boundary's repeat, with no larger reconstruction, and may keep part of the boundary. This sort missed its lab check, of clean boundaries in metals. The median of three of our higher-energy boundaries stood for a polycrystal. The energies were measured hot, and ours are at 0 K. Works of separation are unchecked."], "members": [{"member": "22.6°, Σ13 (510)[001] symmetric tilt boundary"}, {"member": "28.1°, Σ17 (410)[001] symmetric tilt boundary"}, {"member": "36.9°, Σ5 (310)[001] symmetric tilt boundary"}, {"member": "53.1°, Σ5 (210)[001] symmetric tilt boundary"}, {"member": "67.4°, Σ13 (320)[001] symmetric tilt boundary"}, {"member": "73.7°, Σ25 (430)[001] symmetric tilt boundary"}]}]}